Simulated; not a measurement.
{"formula": "KPrTe2", "space_group": "R-3m", "property": "phonon spectrum", "method": {"name": "harmonic phonons by finite displacements in r²SCAN+rVV10", "program": "Our DFT code for the forces and phonopy 4.13 for the interpolation, with our own scripts for the force constants and sums", "known_error": "In our tests of r²SCAN on insulators without moments, the highest optical frequency at Γ, without any longitudinal shift, was typically 1.3% from the measured one (91 crystals) and the entropy at 298 K 1.2% (62), with nine in ten within about 6 and 4%, but one soft polar mode was 30% too low."}, "notes": ["The force constants are from frozen waves at 8 distinct wavevectors, on a superlattice that is at least 18 Å across.", "The LO–TO splitting is from Born charges and ε∞ found by perturbation theory in our DFT code with r²SCAN.", "The optical frequencies at Γ are without the shift of the longitudinal modes.", "The sums over the modes are given whether or not the crystal survives to each temperature, and leave out anharmonicity and thermal expansion.", "The sums also lack the part of the 4f electrons that are held in the core.", "An instability between the calculated wavevectors could be missed, as could a weak one to a uniform strain.", "The Debye temperature is that of a Debye spectrum with the same mean frequency, and can lie far from the usual one, which rests on the sound waves.", "The dispersion's lines are in the reciprocal axes of the conventional cell, and run from Γ up to the wave that doubles the primitive cell. A point with * is interpolated, which is least sure for the lowest branches, and can make a real mode imaginary. At ζ = 0 the longitudinal modes have their shift for that direction.", "Wavevectors q are in the reciprocal axes of the conventional cell.", "Our tests of these vibrations against measurement had no crystal with a partly filled 4f shell in the core.", "The values leave out spin–orbit coupling.", "The remaining notes are on the crystal's structure and ground state.", "Pr is calculated as trivalent, with its 4f electrons held in the core, so their moment and levels are left out. Its PAW file is pslibrary's, regenerated with an added f projector that was set by agreement with VASP.", "The gap in r²SCAN+rVV10 is typically 20 to 30% too narrow, by our tests.", "With spin–orbit coupling a gap in r²SCAN+rVV10 is usually too narrow, so it needn't be nearer the real one than the gap without.", "The ground state's values with spin–orbit coupling are our DFT code's without it, plus the changes that VASP finds in r²SCAN, since our DFT code can't add it with our PAW files that hold 4f electrons in the core."], "caution": "The crystal's structure or ground state is in some doubt; see the notes after the results.", "structure": {"cell": {"a": 4.615, "c": 24.342}, "sites": [["K", "3a", 0, 0, 0], ["Pr", "3b", 0, 0, 0.5], ["Te", "6c", 0, 0, 0.2401]], "relaxed_in": "r²SCAN+rVV10", "starting_structure": "a measured one from the Crystallography Open Database"}, "values": {"has_imaginary_modes": false, "highest_frequency_cm-1": 168, "optical_frequencies_at_gamma_cm-1": [92, 92, 93, 93, 113, 113, 114, 130, 151], "highest_longitudinal_frequency_at_gamma_cm-1": 168, "frequencies_at_zone_boundary_cm-1": {"q = (0, 0, 3/2)": [31, 31, 45, 74, 74, 96, 103, 103, 113, 113, 161, 162], "q = (0, 1/2, 1)": [46, 49, 71, 92, 92, 96, 102, 114, 117, 128, 131, 150], "q = (1/2, 0, 1/2)": [56, 56, 77, 80, 91, 98, 104, 113, 115, 127, 135, 145]}, "dispersion_cm-1": {"(ζ, 0, 0)": {"ζ = 0": [0, 0, 0, 92, 93, 93, 96, 113, 114, 130, 151, 164], "ζ = 3/8*": [52, 52, 72, 77, 93, 102, 105, 110, 115, 128, 133, 151], "ζ = 3/4": [31, 35, 54, 90, 94, 97, 108, 116, 119, 131, 132, 143], "ζ = 9/8*": [28, 36, 44, 74, 84, 101, 104, 108, 113, 124, 149, 159], "ζ = 3/2": [46, 49, 71, 92, 92, 96, 102, 114, 117, 128, 131, 150]}, "(ζ, ζ, 0)": {"ζ = 0": [0, 0, 0, 92, 93, 93, 96, 113, 114, 130, 151, 164], "ζ = 1/6*": [37, 51, 65, 84, 86, 101, 105, 110, 125, 128, 134, 151], "ζ = 1/4": [48, 60, 67, 94, 95, 99, 109, 113, 124, 125, 132, 139], "ζ = 1/3*": [54, 71, 72, 85, 93, 105, 106, 121, 124, 125, 130, 134], "ζ = 1/2": [46, 49, 71, 92, 92, 96, 102, 114, 117, 128, 131, 150]}, "(0, 0, ζ)": {"ζ = 0": [0, 0, 0, 92, 92, 93, 93, 113, 113, 114, 149, 168], "ζ = 3/8*": [11, 11, 15, 87, 87, 97, 97, 111, 113, 113, 151, 167], "ζ = 3/4*": [20, 20, 29, 81, 81, 101, 101, 105, 113, 113, 154, 166], "ζ = 9/8*": [28, 28, 40, 76, 76, 99, 103, 103, 113, 113, 158, 164], "ζ = 3/2": [31, 31, 45, 74, 74, 96, 103, 103, 113, 113, 161, 162]}}, "density_of_states": {"bin_width_cm-1": 10, "percent_of_modes": [0, 0, 1, 3, 6, 6, 4, 5, 9, 11, 12, 13, 14, 7, 5, 3, 0]}, "mean_frequency_cm-1": 98, "mean_frequency_by_element_cm-1": {"K": 112, "Pr": 97, "Te": 92}, "debye_temperature_of_the_mean_frequency_K": 188, "widest_gap_cm-1": 0, "zero_point_energy_meV_per_atom": 18.3, "vibrational_free_energy_meV_per_atom": {"50 K": 17, "100 K": 9, "200 K": -20, "298 K": -62, "600 K": -235, "1000 K": -524}, "vibrational_entropy_J_per_K_mol_atoms": {"50 K": 8.0, "100 K": 20.2, "200 K": 35.9, "298 K": 45.6, "600 K": 62.8, "1000 K": 75.5}, "isochoric_heat_capacity_J_per_K_mol_atoms": {"50 K": 13.5, "100 K": 20.9, "200 K": 23.8, "298 K": 24.4, "600 K": 24.8, "1000 K": 24.9}, "isochoric_specific_heat_at_298_K_J_per_g_K": 0.225, "mean_on_site_force_constant_N_per_m": {"K": 30, "Pr": 92, "Te": 70}, "rms_displacement_along_one_axis_at_298_K_Å": {"K": 0.142, "Pr": 0.109, "Te": 0.111}, "rms_displacement_along_one_axis_at_0_K_Å": {"K": 0.064, "Pr": 0.039, "Te": 0.041}, "rms_displacement_by_axis_at_298_K_Å": {"K": {"c": 0.132, "perpendicular to c": 0.146}, "Pr": {"c": 0.121, "perpendicular to c": 0.103}, "Te": {"c": 0.112, "perpendicular to c": 0.11}}}, "ground_state": {"method": "r²SCAN+rVV10", "program": "our DFT code", "energy_above_hull_meV_per_atom": 0, "magnetic_order_without_4f_moments": "none"}, "notes_on_the_results": {"notes": ["The zone's boundary is listed only where a wave doubles the cell. The softest mode there has 57% of its kinetic energy on Te and 43% on Pr, and moves the atoms mostly perpendicular to c. Pr moves furthest.", "The spectrum has no gap wider than 6 cm⁻¹.", "The remaining notes are on the crystal's structure and ground state.", "Learned potentials relaxed some other structures of this formula and put them higher, and DFT didn't calculate them, so one may still be lower.", "The ground state's band edges weren't searched for again with spin–orbit coupling, so its gap with that may be too wide."]}, "run_times": {"this_property": ["Our DFT code, r²SCAN+rVV10 single point, 7 runs (4 atoms, 256 k-points): 11 to 32 s each on 4 vCPUs (AMD EPYC), summing to 3.0 min.", "Our DFT code, r²SCAN+rVV10 single point, 27 runs: from 13 s (8 atoms, 128 k-points) to 40 s (16 atoms, 64 k-points) on 16 vCPUs (AMD EPYC), summing to 11 min.", "Our DFT code, r²SCAN DFPT permittivity and Born charges with their ground state (4 atoms, 108 k-points, 864-point k-mesh for the field's response in a reduced basis, 1,176-point k-mesh for the sum of the electric susceptibility): 4.6 min on 4 vCPUs (AMD EPYC).", "phonopy, phonon spectrum and thermal properties from given force constants (4 atoms): 2 s on 4 vCPUs (AMD EPYC).", "phonopy, phonon density of states from given force constants (4 atoms): 2 s on 4 vCPUs (AMD EPYC).", "phonopy, phonon dispersion from given force constants (4 atoms): 1 s on 4 vCPUs (AMD EPYC).", "Together these used 3.4 vCPU-hours."]}}